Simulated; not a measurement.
{"formula": "CaCN2", "space_group": "Pnma", "property": "band gap", "method": {"name": "HSE06, without phonons or spin–orbit coupling, but for the values that name the coupling", "program": "dft"}, "notes": ["Coordinates of k are in the reciprocal axes of the conventional cell."], "values": {"band_gap_eV": 5.39, "gap_type": "indirect", "valence_top_at": "zone-boundary point k = (0, 0, 0.5)", "conduction_bottom_at": "Γ", "least_direct_gap_eV": 5.53, "least_direct_gap_at": "zone-boundary point k = (0, 0, 0.5)", "band_gap_with_spin_orbit_eV": 5.39}, "structure": {"cell": {"a": 11.816, "b": 3.678, "c": 5.167}, "sites": [["Ca", "4c", 0.1303, 0.25, 0.0939], ["C", "4c", 0.3782, 0.25, 0.0964], ["N", "4c", 0.3236, 0.25, 0.8936], ["N", "4c", 0.4288, 0.25, 0.3036]], "relaxed_in": "r²SCAN", "starting_structure": "a calculated one from the Alexandria database"}, "ground_state": {"method": "r²SCAN", "program": "dft", "energy_above_hull_meV_per_atom": 9, "band_gap_eV": 4.57, "magnetic_order": "none"}, "notes_on_the_results": {"notes": ["Spin–orbit coupling doesn't change the gap in r²SCAN on this structure, and so is taken not to change HSE06's.", "The remaining notes are on the crystal's structure and ground state.", "The crystal lies 9 meV per atom above another structure of this formula, a measured one (COD 1539973) in space group R-3m."], "on_the_method": {"known_error": "In our tests on crystals other than halides to which it gave 4 to 6 eV, HSE06 missed 14 measured band gaps by 0.4 eV on average, nearly always too narrow, and 28 edges of absorption by as much, either way."}}, "run_times": {"this_property": ["HSE06 single point with band energies (16 atoms, 30 k-points, bands at 5 k-points): 19 s on 16 vCPUs (AMD EPYC).", "r²SCAN+SOC single point with band energies (16 atoms, 36 k-points, with a search for the band edges over many further k-points): 13 s on 16 vCPUs (AMD EPYC).", "Together these used 8.5 vCPU-minutes.", "Of these, the runs added for a study of the band edges with spin–orbit coupling (methods run: r²SCAN+SOC) used 3.5 vCPU-minutes.", "A calculation may also rest on runs that weren't added for it."]}}